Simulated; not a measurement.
{"formula": "Ba3Ge4P6", "space_group": "P2_1/m", "property": "large polarons", "method": {"name": "r²SCAN+rVV10, by Fröhlich's model and Feynman's solution of it, from the band masses, the Born charges and the vibrations at Γ, with the response to a field in r²SCAN", "program": "dft", "known_error": "In our tests on six simple semiconductors and halides, the electrons' coupling lay within 20% of the value that follows from measurements in five (listed by Devreese, arXiv:cond-mat/0004497) and was half of it in CuCl (whose measured phonon we took from memory), and holes, edges of d or f bands and compounds of Pb, Bi or Po weren't tested."}, "caution": "Some of these results are doubtful; see the notes after them.", "values": {"electron_frohlich_coupling": null, "electron_polaron_binding_meV": null, "electron_polaron_mass_m_e": null, "hole_frohlich_coupling": null, "hole_polaron_binding_meV": null, "hole_polaron_mass_m_e": null, "mean_longitudinal_polar_phonon_meV": null}, "structure": {"cell": {"a": 7.689, "b": 7.358, "c": 11.734, "beta": 99.46}, "sites": [["Ba", "2e", 0.0029, 0.25, 0.0135], ["Ba", "2e", 0.4131, 0.25, 0.6491], ["Ba", "2e", 0.9072, 0.25, 0.6364], ["Ge", "2e", 0.3203, 0.25, 0.301], ["Ge", "2e", 0.8303, 0.25, 0.3018], ["Ge", "4f", 0.4763, 0.5745, 0.9063], ["P", "2e", 0.1068, 0.25, 0.4228], ["P", "2e", 0.6035, 0.25, 0.4187], ["P", "4f", 0.197, 0.007, 0.816], ["P", "4f", 0.2888, 0.5067, 0.1832]], "relaxed_in": "r²SCAN+rVV10", "starting_structure": "a guess, made by putting other elements into another crystal's structure, and relaxing or resizing it with learned potentials"}, "ground_state": {"method": "r²SCAN+rVV10", "program": "dft", "energy_above_hull_meV_per_atom": 13, "magnetic_order": "none"}, "notes_on_the_results": {"notes": ["A vibration at Γ is imaginary, at 38i cm⁻¹, so the crystal would distort. That vibration's kinetic energy is 62% P, 22% Ba and 16% Ge. The model can't be solved with that vibration. ε∞, which doesn't depend on the vibrations, is 9.48.", "The remaining notes are on the crystal's structure and ground state.", "At its size, the gap in r²SCAN+rVV10 is typically 20 to 40% too narrow, by our tests, and can be under half the real one."]}, "run_times": {"this_property": ["r²SCAN+rVV10 finite-difference Γ-point phonons with their ground state, 2 runs (26 atoms): 19 min (60 k-points) and 65 min (224 k-points) on 16 vCPUs (Intel Xeon).", "r²SCAN DFPT permittivity and Born charges with their ground state (26 atoms, 60 k-points, 224-point k-mesh for the density and further k-points of its own for the field's response): 5.5 min on 16 vCPUs (AMD EPYC).", "r²SCAN+rVV10 single point with band energies, 3 runs (26 atoms, 36 k-points): from 14 s (bands at 9 k-points) to 48 s (bands at 105 k-points) on 16 vCPUs (Intel Xeon), summing to 77 s.", "Together these used 24 vCPU-hours."]}}